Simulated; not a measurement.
{"formula": "CaCoPN", "space_group": "P4/nmm", "property": "band gap", "method": {"name": "HSE06, without phonons or spin–orbit coupling", "program": "dft", "known_error": "In our tests HSE06 closed several narrow gaps, of up to 0.3 eV, and an optical one of 0.75 eV. A zero can also be false where the real crystal has a lower symmetry."}, "notes": ["The calculation keeps the crystal's symmetry, so it could miss a gap that needs orbitals or charges to order, or atoms to pair."], "structure": {"origin_choice": 2, "cell": {"a": 3.612, "c": 8.065}, "sites": [["Ca", "2c", 0.25, 0.25, 0.3494], ["Co", "2a", 0.75, 0.25, 0], ["P", "2c", 0.25, 0.25, 0.8479], ["N", "2c", 0.25, 0.25, 0.6448]], "relaxed_in": "r²SCAN", "starting_structure": "a guess, made by putting other elements into another crystal's structure, and relaxing or resizing it with learned potentials"}, "values": {"band_gap_eV": 0.0}, "ground_state": {"method": "r²SCAN", "program": "dft", "energy_above_hull_meV_per_atom": 0, "band_gap_eV": 0.0, "magnetic_order": "none"}, "run_times": {"this_property": ["HSE06 single point with band energies (8 atoms, 128 k-points, bands at 4 k-points): 50 s on 16 vCPUs (AMD EPYC).", "HSE06 single point (8 atoms, 128 k-points): 28 s on 16 vCPUs (AMD EPYC).", "Together these used 21 vCPU-minutes."]}}